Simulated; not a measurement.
{"step": "SiBr3Cl* → SiBr2Cl* + Br*", "face": "tetragonal MoSi₂(110)", "about": "Part of a network of reactions for the thermal atomic layer deposition of MoSi2 on itself. The slab was cut from the crystal at rev-vdW-DF2's lattice (a = 3.215, c = 7.867 Å), and is 6.8 Å thick, with its lowest 50% of atoms held and Mo and Si outermost. In rev-vdW-DF2 its surface energy is 8% above that of the lowest face that was tried, (112), at chemical potentials midway between those of the film's equilibria with its two neighbouring solids. In rev-vdW-DF2's tests of this slab with Cl, CO and an adatom, a finer k-mesh than the energies' moved an energy of adsorption by up to 0.005 eV (0.2%), a wider cell (where the site was the same) by 0.007 eV (0.3%), and more held layers by 0.04 eV (2.1%), where the percentages are of those energies' mean size. The film is taken to be this form of the crystal, though it may grow in another, or be amorphous.", "method": "Plane-wave PAW DFT in our DFT code. rev-vdW-DF2 made the structures and vibrations, from starts that learned potentials proposed, and r²SCAN+rVV10, optB88-vdW and RPBE are single points on those structures. optB88-vdW is close kin to rev-vdW-DF2, so their agreement shows little, and RPBE has no dispersion, so it binds large fragments too weakly. A star marks what is adsorbed. Each fragment is alone in its cell on a clean face, where a film that grows is crowded and rough. Energies are electronic, with no zero-point energy unless they say so. The slab is Mo28Si56, with its lowest 42 atoms held, in a cell of 1.25 nm² by 25 Å, with a dipole correction. Its k-mesh is 2×2 shifted for structures and 3×3 for energies, which are extrapolated from a Gaussian smearing of 0.2 eV. Each energy had a search for lower electronic states. rev-vdW-DF2's also tested for a magnet, and the other methods have spin only where it found one. Wavenumbers are with the slab held still, so by the reduced mass the stretch of a bond to one of its atoms is too low, by up to about half where that atom is much the lighter. Reactants and products are each at their lowest found, and apart, from runs that aren't among those timed here. For a metal complex that any cycle doses, a whole silane, H2, O2, O3 and N2O, that is only among the forms in which it lands from the gas. Free molecules and solids were relaxed in rev-vdW-DF2 too, in cells and meshes of their own, and each method has one cutoff for them and the slab. Atoms count as bonded within 1.22 times the sum of their covalent radii plus 0.1 Å, and hollows of different stacking aren't told apart.", "search": "The learned potential PET-MAD began 18 scans and 40 guesses with the bonds half made, and refined the lowest, which it also tried at 24 other places. Another learned potential climbed from 32 copies of the lowest tops. DFT tried 4 of the lowest paths, and a lower one may exist. Moves between sites and conformers are taken to be faster than the step. One calculator jumped between all these structures, which is the likely cause of any warning on its trajectory's energy.", "known_errors": ["Against 15 barriers of small molecules on Ru, Rh, Ir and NiAl, derived from measurements (three are those of functionals that match molecular beams, one of them RPBE), the mean absolute error was 0.41 eV (46% of the mean size) in rev-vdW-DF2, 0.50 (55%) in r²SCAN+rVV10, 0.35 (39%) in optB88-vdW and 0.16 (18%) in RPBE. On average rev-vdW-DF2 put the 7 from the gas 0.56 eV (77%) too low, the 5 splittings on the surface 0.29 eV (31%) too low and the 3 recombinations 0.28 eV (22%) too high. In rev-vdW-DF2, 29 differences between them of over 0.2 eV (0.87 on average) were 58% off, and 86% had the right sign. So rev-vdW-DF2 missed our pass mark (0.2 eV and 25%, with differences under 50% off and 85% right in sign). RPBE met it. Trends between faces are barely tested. No measured case had a halogen, a precursor or a large ligand, or was on Mo or a silicide.", "A random 162 steps were searched again on PET-MAD alone, about three times as hard and from another seed. In rev-vdW-DF2 its top was over 0.1 eV lower (about 14% of a typical barrier) in 24, and that much higher in 11. Only 10 of the lower ones were converged saddles that lead to the products, and those were at most 0.5 eV lower.", "As a test of the program alone, VASP made r²SCAN+rVV10 single points on the same structures for 1099 steps of smaller fragments without spin. Its barriers differed from our DFT code's by a mean 0.004 eV (0.6% of their mean size), and by at most 0.03."], "outcome": "The top is a saddle that was converged on DFT's forces, with a negative curvature along its mode. DFT relaxations from its two sides gave the structures before and after it. Those could stop at 0.05 eV/Å, so either may be a shelf and no true minimum.", "top_above_the_reactants_eV": {"rev-vdW-DF2": 0.24, "r²SCAN+rVV10": 0.23, "optB88-vdW": 0.23, "RPBE": 0.21, "range": "0.03 eV, 13% of their mean size (0.01 eV without RPBE)"}, "top_above_the_free_molecule_eV": {"rev-vdW-DF2": -2.23, "r²SCAN+rVV10": -2.07, "optB88-vdW": -2.27, "RPBE": -0.72, "range": "1.55 eV, 85% of their mean size (0.20 eV without RPBE)", "signs": "agree"}, "reaction_energy_eV": {"rev-vdW-DF2": -0.58, "r²SCAN+rVV10": -0.59, "optB88-vdW": -0.55, "RPBE": -0.6, "range": "0.05 eV, 9% of their mean size (0.04 eV without RPBE)", "signs": "agree"}, "rates": {"about": "By transition-state theory, at kT/h over the highest in free energy of the top and the two sides, with no tunnelling, diffusion or count of equivalent paths. Where two fragments meet, a constant is per site, and is to be multiplied by both coverages. The adsorbate's atoms vibrate harmonically on a rigid slab, with imaginary modes and those under 50 cm⁻¹ raised to that, which understates the entropy of what is loosely bound.", "°C": [200, 300, 400], "forward": {"rev-vdW-DF2_zero_point_change_to_the_top_eV": 0.0, "rev-vdW-DF2_prefactor_over_the_top_at_300_°C_per_s": "3.0e+12", "log10_rate_constant_per_s": {"rev-vdW-DF2": [9.9, 10.4, 10.7], "r²SCAN+rVV10": [10.0, 10.5, 10.8], "optB88-vdW": [10.0, 10.5, 10.8], "RPBE": [10.3, 10.7, 11.0], "range": [0.4, 0.3, 0.3], "range_without_RPBE": [0.1, 0.1, 0.1]}}, "backward": {"rev-vdW-DF2_zero_point_change_to_the_top_eV": 0.0, "rev-vdW-DF2_prefactor_over_the_top_at_300_°C_per_s": "1.3e+12", "log10_rate_constant_per_s": {"rev-vdW-DF2": [3.3, 4.9, 5.9], "r²SCAN+rVV10": [3.3, 4.8, 5.9], "optB88-vdW": [3.7, 5.2, 6.2], "RPBE": [3.5, 5.0, 6.1], "range": [0.4, 0.4, 0.3], "range_without_RPBE": [0.4, 0.4, 0.3]}}, "from_the_gas": {"about": "Of an ideal gas that is trapped at every collision, and then either leaves or takes this step, on 15 sites a nm².", "collisions_per_site_and_s_at_10_Pa": [4600.0, 4200.0, 3900.0], "log10_chance_per_collision": {"rev-vdW-DF2": [0.0, 0.0, 0.0], "r²SCAN+rVV10": [0.0, 0.0, 0.0], "optB88-vdW": [0.0, 0.0, 0.0], "RPBE": [0.0, 0.0, -0.1], "range": [0.0, 0.0, 0.1], "range_without_RPBE": [0.0, 0.0, 0.0]}}}, "in_rev-vdW-DF2": {"apart": {"SiBr3Cl*": "Si to 1 Si; Br to 1 Mo (×3)", "Br*": "Br to 1 Mo", "SiBr2Cl*": "Si to 1 Mo and 1 Si; Br to 1 Mo (×2)"}, "along_the_path": {"before": {"eV_against_the_top_on_the_structures_mesh": -0.26, "parting_Si2–Br5_Å": 2.53, "bonded": "Si to 1 Si; Br to 1 Mo (×3)"}, "top": {"eV_against_the_top_on_the_structures_mesh": 0.0, "parting_Si2–Br5_Å": 3.77, "bonded": "Si to 1 Si; Br to 1 Mo (×3)"}, "after": {"eV_against_the_top_on_the_structures_mesh": -0.01, "parting_Si2–Br5_Å": 4.04, "bonded": "Si to 1 Si; Br to 1 Mo (×2); Br to 1 Mo and 1 Si"}}, "at_the_top": {"bonds_to_the_slab_Å": {"Si2–Si(s)": [2.42], "Br3–Mo(s)": [2.75], "Br4–Mo(s)": [2.75], "Br5–Mo(s)": [2.65]}, "own_bonds_Å": {"Cl1–Si2": 2.08, "Si2–Br3": 2.4, "Si2–Br4": 2.39}, "bader_charge_e": -0.93, "bader_charges_e": {"Cl1": -0.7, "Si2": 1.38, "Br3": -0.54, "Br4": -0.54, "Br5": -0.52}, "work_function_eV": {"clean": 4.45, "with_it": 4.91}, "d_band_centre_of_the_bonded_atoms_when_clean_eV": -0.11, "largest_move_of_a_slab_atom_Å": 0.19, "wavenumbers_cm-1": "19i 35 41 44 54 81 96 108 122 130 149 160 292 311 503", "structure_Å": "Cl1 0.00 0.00 4.48; Si2 0.82 -0.14 2.57; Br3 1.75 -2.35 2.67; Br4 2.47 1.59 2.68; Br5 -2.87 0.58 2.47; Si(s) 0.57 -0.10 0.16; Mo(s) 1.51 -2.59 -0.06; Mo(s) 2.36 1.86 -0.06; Mo(s) -2.02 0.40 -0.04"}}, "run_times": ["a search for a fragment's poses with the learned potential PET-MAD (89 atoms): 810 s on 16 vCPUs (AMD EPYC).", "a search for a step's saddles with the learned potential PET-MAD (89 atoms): 413 s on 16 vCPUs (Intel Xeon).", "rev-vdW-DF2 search for a saddle and its ends in our DFT code, with the learned potential PET-MAD choosing the steps, 2 runs (89 atoms): 822 to 3,196 s each on 16 vCPUs (AMD EPYC, Intel Xeon).", "rev-vdW-DF2 relaxation of a slab in our DFT code (84 atoms): 23 s on 16 vCPUs (AMD EPYC).", "rev-vdW-DF2 single point on a slab in our DFT code, with a search for lower electronic states, 3 runs (84 to 89 atoms): 23 to 313 s each on 16 vCPUs (AMD EPYC).", "r²SCAN+rVV10 single point on a slab in our DFT code, with a search for lower electronic states, 2 runs (84 to 89 atoms): 89 to 376 s each on 16 vCPUs (AMD EPYC, Intel Xeon).", "optB88-vdW single point on a slab in our DFT code, with a search for lower electronic states, 2 runs (84 to 89 atoms): 34 to 69 s each on 16 vCPUs (AMD EPYC, Intel Xeon).", "RPBE single point on a slab in our DFT code, with a search for lower electronic states, 2 runs (84 to 89 atoms): 37 to 110 s each on 16 vCPUs (AMD EPYC, Intel Xeon).", "searches for saddles and their ends with a learned potential, and not DFT (89 atoms): 22 s on one shared H100.", "rev-vdW-DF2 force constants of an adsorbate by finite differences in our DFT code (89 atoms): 542 s on 16 vCPUs (Intel Xeon)."]}